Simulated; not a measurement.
{"material": "amorphous SiO₂/largely crystalline HfO₂ with an oxide layer of 50% Tb and 50% Ti", "family": "dipole layers between amorphous silica and largely crystalline hafnia", "design": {"dopant": "Tb", "codopant": "Ti", "share": 50}, "added_cations_1e14_per_cm2": {"Tb": 3.63, "Ti": 3.63}, "method": "Learned potentials made this structure. NEP89 quenched the two films, and PET-MAD relaxed them, and then, with every mass set to 25 u, melted the middle of the stack at 5000 K, held it at 3200 K for 4.5 ps, cooled it to 1400 K in 9 ps and then to 100 K, and relaxed it. r²SCAN in our DFT code at 500 eV (PAW, Γ point, dipole correction) then relaxed it for up to 12 steps, towards 0.12 eV/Å. Atoms tagged 0 stayed where the potentials put them, and those tagged 2 moved as one body. The undoped stacks' and crystalline oxides' values were calculated beforehand in our DFT code, with the same PAW files. A threshold shift is the vacuum step of a blank, which is the same stack with a layer of HfO₂, less this stack's. The learned potential is poor for open 4f shells, so it melted Y in place of Tb, and only the DFT relaxation tells the two apart. There Tb is trivalent, with its 4f electrons held in the core, so their levels are left out of the gap.", "check_against_measurements": "This method missed its check: for six elements, differences between mean shifts were 0.32 V off, where 0.25 was allowed and predicting no change gives 0.44. That supports a large change's direction, and not its size. The other quantities are unchecked. No measured shift was compared for Tb. Measured with Ti alone, in other stacks: about +0.25 V for 1 nm of its oxide (Maeng et al., Applied Physics Letters 96, 082905, 2010).", "limits": "There is no silicon channel, gate metal or fixed charge, and the layer was put at the interface by hand. The potentials have no explicit long-range electrostatics. PET-MAD's energies favour large dipoles more than r²SCAN's do, so it probably exaggerates differences between layers. The slab's free faces can set its gap. The melt's height is fixed by an assumed volume for each oxide, which the added thickness mostly repeats.", "note": "This is one small glass. Its step scatters from glass to glass by 0.6 to 1.2 V, depending on the layer, so only the mean of many is a prediction. A state's shares are as our DFT code divides it among the atoms, and another division would give other shares.", "caution": "Some of these results are doubtful; see the notes after them.", "zero_of_the_shifts": "The blank only adds HfO₂ to HfO₂, which should shift nothing, yet its vacuum step lies 0.26 ± 0.05 V from that of the stack with no layer, for an unknown cause. So the zero of these shifts is unsure by about that much, and those from the blank were mostly more negative than the measured ones. This layer's mean shift is negative from the blank and positive from the stack with no layer, so the calculation doesn't show which way it moves a threshold.", "threshold_shift_of_all_cells_V": {"mean": -0.234, "standard_error": 0.068, "cells": 128, "mean_from_the_stack_with_no_layer": 0.031}, "r2SCAN": {"vacuum_step_hafnia_less_silica_eV": -0.645, "slab_gap_eV": 3.207, "highest_filled_state_shares": {"O": 0.95, "Si": 0.0, "Hf": 0.05, "Ti": 0.0, "Tb": 0.0}, "lowest_empty_state_shares": {"O": 0.21, "Si": 0.01, "Hf": 0.03, "Ti": 0.74, "Tb": 0.01}, "threshold_shift_V": -0.738, "largest_force_left_eV_per_angstrom": 0.101, "dopants": {"Tb": {"effective_coordination_number": 6.05, "oxygen_bond_angstrom": 2.331, "share_of_its_oxygens_on_Si": 0.55, "share_of_its_oxygens_on_Hf": 0.55}, "Ti": {"effective_coordination_number": 3.81, "oxygen_bond_angstrom": 1.823, "share_of_its_oxygens_on_Si": 0.13, "share_of_its_oxygens_on_Hf": 0.8}}, "Si_O_Si_bridges": 42, "oxygens_on_one_Si": 12, "O_O_bonds": 0}, "structure_from_the_learned_potentials": {"cell_angstrom": [10.5, 10.5, 29.0], "elements": "O O O O O O O O Si O Si O O O Si O Si O O Si O Si O O Si Si Si O O O Si O O O Si O Si O O O Si O O O O O O O O Si Si Si Si O Si O O O O Si O O Si O Si O Si O O O Si Si Hf O O Hf Hf O O O O Hf O O O O O Hf O Hf O O O O Hf O O Hf O Hf O Hf O O O O O O Hf O O O O Hf Hf Hf O Hf O O Hf O O O Hf O Hf O O O Hf Hf O O Hf O Hf O O O Hf O Hf O O O Ti O O Tb Tb O O Tb O Ti O O Ti O O O Tb O O Ti", "tags": "0010101011011011001010000001111001010101011010001010001011110011101010112121222212122121111211212112121222112222121121221121221221221121111212111111111111111111111111", "positions_angstrom": [[5.346, 7.885, 5.549], [6.791, 5.822, 5.949], [7.806, 9.783, 10.238], [0.037, 2.566, 6.765], [6.372, 5.097, 14.574], [3.437, 4.273, 8.184], [8.768, 5.424, 13.576], [1.665, 0.792, 5.796], [4.282, 8.97, 15.31], [7.503, 1.946, 10.292], [1.586, 2.216, 6.559], [7.202, 5.075, 9.856], [1.784, 10.386, 9.983], [2.336, 8.826, 7.295], [8.175, 0.69, 9.499], [1.601, 3.263, 9.917], [7.77, 0.373, 6.397], [4.191, 5.452, 5.925], [7.184, 3.7, 12.369], [1.474, 7.513, 7.771], [5.732, 1.521, 12.123], [8.383, 5.905, 6.219], [7.542, 0.557, 7.993], [5.347, 9.317, 7.745], [9.937, 8.491, 6.009], [5.214, 8.133, 8.86], [2.143, 9.734, 5.934], [2.33, 8.394, 11.652], [6.587, 6.174, 12.187], [3.946, 8.743, 9.677], [0.335, 0.02, 10.705], [5.153, 6.782, 7.944], [8.458, 3.424, 8.084], [3.394, 2.599, 12.733], [2.932, 2.97, 8.998], [3.746, 0.126, 11.62], [5.375, 6.476, 6.347], [8.522, 7.155, 10.59], [8.534, 5.994, 7.844], [5.725, 8.604, 14.705], [9.028, 3.075, 6.586], [8.242, 1.343, 12.79], [9.908, 4.76, 9.82], [8.937, 9.77, 6.098], [10.25, 8.985, 10.757], [9.098, 7.178, 5.472], [3.725, 9.862, 5.493], [1.899, 6.135, 6.992], [9.805, 0.858, 9.748], [8.52, 4.809, 8.954], [7.06, 6.465, 10.682], [2.922, 4.879, 6.753], [5.168, 9.394, 6.116], [10.449, 7.977, 7.463], [8.682, 8.68, 11.09], [0.84, 8.941, 5.23], [6.12, 7.626, 10.076], [0.27, 4.014, 12.23], [0.515, 0.352, 12.295], [0.729, 4.364, 10.722], [6.382, 10.398, 5.683], [2.355, 1.893, 7.945], [3.0, 9.55, 10.666], [4.012, 2.342, 10.089], [7.22, 2.193, 11.876], [8.192, 1.866, 5.889], [4.17, 1.713, 11.609], [2.261, 3.598, 5.961], [1.468, 7.447, 9.401], [8.988, 4.465, 5.734], [1.389, 7.139, 11.035], [7.232, 5.079, 13.229], [3.854, 2.424, 23.345], [3.529, 2.796, 15.815], [2.565, 4.177, 23.715], [0.184, 5.338, 13.857], [1.188, 4.176, 22.245], [0.066, 9.426, 21.949], [7.846, 5.919, 21.755], [7.84, 9.421, 21.754], [8.444, 7.519, 16.028], [3.85, 9.424, 23.346], [9.086, 2.337, 15.92], [5.319, 5.925, 21.948], [5.004, 7.674, 23.766], [9.325, 5.088, 18.404], [2.592, 9.424, 21.763], [7.559, 5.967, 19.398], [1.041, 3.202, 14.528], [4.686, 3.789, 17.511], [0.088, 8.766, 17.338], [7.81, 7.672, 23.707], [5.698, 9.369, 18.458], [9.432, 9.99, 19.54], [1.187, 7.677, 22.247], [1.142, 7.653, 20.054], [2.559, 0.674, 23.717], [0.759, 9.492, 19.294], [8.582, 7.556, 18.557], [3.856, 5.924, 23.343], [7.896, 10.281, 17.386], [6.439, 4.175, 22.24], [1.392, 0.789, 20.091], [10.251, 7.676, 23.77], [5.006, 4.174, 23.768], [2.562, 7.677, 23.719], [3.752, 1.99, 18.256], [1.304, 4.218, 20.09], [9.099, 9.424, 23.338], [2.596, 5.928, 21.762], [0.068, 2.426, 21.949], [5.315, 9.426, 21.95], [4.152, 5.356, 16.333], [9.101, 2.425, 23.339], [2.612, 6.578, 15.845], [2.614, 1.019, 16.614], [5.002, 0.675, 23.77], [2.325, 2.529, 19.559], [7.809, 0.677, 23.703], [10.249, 0.675, 23.767], [10.03, 6.627, 17.18], [6.7, 0.631, 20.118], [7.812, 4.177, 23.716], [6.41, 2.602, 17.748], [6.432, 0.676, 22.238], [7.843, 2.433, 21.755], [7.565, 9.31, 19.492], [0.071, 5.927, 21.954], [10.253, 4.173, 23.769], [6.662, 7.599, 20.175], [1.186, 0.676, 22.245], [9.1, 5.923, 23.341], [0.492, 7.006, 12.449], [1.603, 6.284, 17.634], [6.435, 7.676, 22.237], [3.831, 7.348, 19.372], [2.38, 5.988, 19.605], [6.712, 4.186, 20.136], [2.997, 8.281, 14.557], [2.594, 2.422, 21.763], [10.062, 3.423, 17.328], [5.316, 2.426, 21.95], [7.399, 2.4, 19.659], [0.669, 7.12, 15.156], [4.092, 10.472, 15.761], [3.624, 4.4, 19.06], [9.041, 9.201, 16.442], [8.944, 2.286, 18.539], [6.352, 5.49, 17.873], [6.235, 6.604, 16.019], [7.09, 10.135, 13.698], [4.177, 7.932, 16.645], [2.433, 5.301, 14.247], [10.182, 1.536, 14.015], [1.249, 2.427, 17.73], [7.544, 1.523, 16.665], [1.823, 5.579, 10.891], [2.534, 9.907, 18.057], [4.085, 8.796, 18.394], [10.191, 4.96, 15.965], [8.31, 8.799, 12.622], [6.683, 1.139, 15.26], [0.972, 8.909, 13.74], [1.339, 0.422, 15.184], [9.247, 10.02, 14.841], [2.775, 3.464, 14.264]]}, "structure_after_r2SCAN": {"cell_angstrom": [10.5, 10.5, 29.0], "elements": "O O O O O O O O Si O Si O O O Si O Si O O Si O Si O O Si Si Si O O O Si O O O Si O Si O O O Si O O O O O O O O Si Si Si Si O Si O O O O Si O O Si O Si O Si O O O Si Si Hf O O Hf Hf O O O O Hf O O O O O Hf O Hf O O O O Hf O O Hf O Hf O Hf O O O O O O Hf O O O O Hf Hf Hf O Hf O O Hf O O O Hf O Hf O O O Hf Hf O O Hf O Hf O O O Hf O Hf O O O Ti O O Tb Tb O O Tb O Ti O O Ti O O O Tb O O Ti", "tags": "0010101011011011001010000001111001010101011010001010001011110011101010112121222212122121111211212112121222112222121121221121221221221121111212111111111111111111111111", "positions_angstrom": [[5.346, 7.885, 5.549], [6.791, 5.822, 5.949], [7.817, 9.936, 10.381], [0.037, 2.566, 6.765], [6.388, 5.175, 14.486], [3.437, 4.273, 8.184], [8.698, 5.254, 13.166], [1.665, 0.792, 5.796], [4.098, 9.148, 14.831], [7.432, 2.072, 10.156], [1.586, 2.216, 6.559], [7.223, 5.131, 9.862], [1.826, 10.416, 9.796], [2.336, 8.826, 7.295], [8.152, 0.784, 9.478], [1.58, 3.214, 9.879], [7.77, 0.373, 6.397], [4.191, 5.452, 5.925], [6.753, 3.75, 12.225], [1.474, 7.513, 7.771], [5.7, 1.414, 11.959], [8.383, 5.905, 6.219], [7.542, 0.557, 7.993], [5.347, 9.317, 7.745], [9.937, 8.491, 6.009], [5.214, 8.133, 8.86], [2.143, 9.734, 5.934], [2.241, 8.402, 11.541], [6.541, 6.307, 12.128], [3.95, 8.716, 9.687], [0.353, 0.119, 10.446], [5.153, 6.782, 7.944], [8.458, 3.424, 8.084], [3.381, 2.682, 12.614], [2.932, 2.97, 8.998], [3.618, 0.145, 11.598], [5.375, 6.476, 6.347], [8.541, 7.244, 10.55], [8.534, 5.994, 7.844], [5.527, 8.779, 14.183], [9.028, 3.075, 6.586], [8.229, 1.536, 12.574], [9.913, 4.773, 9.803], [8.937, 9.77, 6.098], [10.275, 9.088, 10.403], [9.098, 7.178, 5.472], [3.725, 9.862, 5.493], [1.899, 6.135, 6.992], [9.787, 0.977, 9.55], [8.52, 4.809, 8.954], [7.093, 6.546, 10.643], [2.922, 4.879, 6.753], [5.168, 9.394, 6.116], [10.449, 7.977, 7.463], [8.818, 8.76, 10.992], [0.84, 8.941, 5.23], [6.198, 7.726, 10.024], [0.244, 3.827, 12.144], [0.459, 0.468, 12.021], [0.718, 4.307, 10.682], [6.382, 10.398, 5.683], [2.355, 1.893, 7.945], [2.95, 9.554, 10.604], [4.023, 2.332, 10.039], [7.088, 2.28, 11.732], [8.192, 1.866, 5.889], [4.126, 1.701, 11.557], [2.261, 3.598, 5.961], [1.488, 7.346, 9.362], [8.988, 4.465, 5.734], [1.407, 7.075, 10.972], [7.113, 5.086, 13.075], [3.572, 2.575, 22.839], [3.549, 2.939, 15.506], [2.282, 4.328, 23.209], [0.08, 5.4, 13.65], [0.906, 4.327, 21.739], [-0.216, 9.577, 21.442], [7.564, 6.07, 21.248], [7.558, 9.572, 21.248], [8.303, 7.834, 15.495], [3.568, 9.575, 22.84], [8.974, 2.541, 15.563], [5.037, 6.076, 21.441], [4.722, 7.825, 23.26], [9.129, 5.311, 18.035], [2.31, 9.575, 21.256], [7.359, 6.106, 18.957], [1.081, 3.471, 14.475], [4.57, 4.008, 17.122], [-0.004, 8.869, 16.905], [7.528, 7.824, 23.2], [5.506, 9.489, 17.962], [9.223, 10.053, 18.913], [0.905, 7.828, 21.741], [0.87, 7.778, 19.567], [2.277, 0.825, 23.21], [0.597, 9.641, 18.842], [8.241, 7.742, 17.946], [3.574, 6.075, 22.837], [7.595, 10.547, 16.978], [6.157, 4.327, 21.734], [1.141, 0.955, 19.607], [9.969, 7.828, 23.264], [4.724, 4.326, 23.261], [2.28, 7.828, 23.212], [3.643, 2.143, 17.911], [1.041, 4.366, 19.577], [8.817, 9.575, 22.832], [2.314, 6.079, 21.255], [-0.214, 2.578, 21.443], [5.033, 9.578, 21.444], [3.941, 5.485, 15.865], [8.818, 2.576, 22.832], [2.462, 6.778, 15.438], [2.518, 1.199, 16.219], [4.72, 0.827, 23.263], [2.148, 2.693, 19.103], [7.527, 0.828, 23.197], [9.967, 0.826, 23.261], [9.828, 6.805, 16.744], [6.451, 0.788, 19.625], [7.53, 4.329, 23.21], [6.281, 2.786, 17.245], [6.15, 0.827, 21.731], [7.56, 2.584, 21.248], [7.306, 9.481, 19.027], [-0.211, 6.078, 21.448], [9.971, 4.325, 23.263], [6.442, 7.75, 19.685], [0.903, 0.827, 21.739], [8.818, 6.074, 22.834], [0.327, 7.016, 12.197], [1.394, 6.379, 17.181], [6.152, 7.827, 21.731], [3.585, 7.512, 18.87], [2.144, 6.127, 19.121], [6.45, 4.329, 19.63], [2.732, 8.505, 14.21], [2.312, 2.573, 21.257], [9.916, 3.592, 17.009], [5.034, 2.578, 21.443], [7.17, 2.548, 19.156], [0.478, 7.182, 14.829], [3.975, 10.623, 15.383], [3.402, 4.572, 18.623], [8.87, 9.438, 16.222], [8.834, 2.495, 18.235], [6.097, 5.65, 17.46], [6.144, 6.895, 15.685], [7.142, 10.198, 13.37], [4.065, 8.075, 16.167], [2.316, 5.548, 13.809], [10.22, 1.855, 13.668], [1.12, 2.574, 17.282], [7.376, 1.718, 16.133], [1.829, 5.501, 10.91], [2.351, 10.07, 17.613], [3.882, 8.948, 17.897], [9.872, 5.112, 15.606], [8.781, 8.919, 12.579], [6.522, 1.303, 14.733], [0.546, 9.072, 13.5], [1.23, 0.625, 14.82], [9.142, 10.327, 14.676], [2.798, 3.747, 14.048]]}, "notes_on_the_results": {"known_limit": "Where our DFT code holds a lanthanide's 4f shell in the core, it uses pslibrary's PAW files with an added f projector. That projector was set by agreement with VASP, so a repeat in VASP isn't wholly independent. "}, "run_times": ["melt and quench of 2 cells with the learned potential PET-MAD, 64 runs (166 atoms): 2,041 to 7,983 s each on 4 vCPUs (AMD EPYC, Intel Xeon).", "r²SCAN relaxation in our DFT code, 128 runs (166 atoms): 125 to 1,268 s each on 16 vCPUs (AMD EPYC, Intel Xeon).", "HSE06 single point in our DFT code, 4 runs (166 atoms): 578 to 921 s each on 16 vCPUs (AMD EPYC, Intel Xeon)."]}